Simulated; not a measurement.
{"material": "amorphous SiO₂/largely crystalline HfO₂ with an oxide layer of 50% In and 50% Sc", "family": "dipole layers between amorphous silica and largely crystalline hafnia", "design": {"dopant": "In", "codopant": "Sc", "share": 50}, "added_cations_1e14_per_cm2": {"In": 3.63, "Sc": 3.63}, "method": "Learned potentials made this structure. NEP89 quenched the two films, and PET-MAD relaxed them, and then, with every mass set to 25 u, melted the middle of the stack at 5000 K, held it at 3200 K for 4.5 ps, cooled it to 1400 K in 9 ps and then to 100 K, and relaxed it. r²SCAN at 500 eV (PAW, Γ point, dipole correction) then relaxed it for up to 12 steps, towards 0.12 eV/Å. Atoms tagged 0 stayed where the potentials put them, and those tagged 2 moved as one body. The undoped stacks' and crystalline oxides' values were calculated beforehand in the DFT code, with the same PAW files. A threshold shift is the vacuum step of a blank, which is the same stack with a layer of HfO₂, less this stack's.", "check_against_measurements": "This method missed its check: for six elements, differences between mean shifts were 0.32 V off, where 0.25 was allowed and predicting no change gives 0.44. That supports a large change's direction, and not its size. The other quantities are unchecked. No measured shift was compared for In. Measured with Sc alone, in other stacks: −0.05 V for a whole film of its oxide, with fixed charge taken out (Adachi et al., ECS Transactions 11(4), 157, 2007).", "limits": "There is no silicon channel, gate metal or fixed charge, and the layer was put at the interface by hand. The potentials have no explicit long-range electrostatics. PET-MAD's energies favour large dipoles more than r²SCAN's do, so it probably exaggerates differences between layers. The slab's free faces can set its gap. The melt's height is fixed by an assumed volume for each oxide, which the added thickness mostly repeats.", "note": "This is one small glass. Its step scatters from glass to glass by 0.6 to 1.2 V, depending on the layer, so only the mean of many is a prediction. A state's shares are as the DFT code divides it among the atoms, and another division would give other shares.", "zero_of_the_shifts": "The blank only adds HfO₂ to HfO₂, which should shift nothing, yet its vacuum step lies 0.26 ± 0.05 V from that of the stack with no layer, for an unknown cause. So the zero of these shifts is unsure by about that much, and those from the blank were mostly more negative than the measured ones. This layer's mean shift is negative from the blank and positive from the stack with no layer, so the calculation doesn't show which way it moves a threshold.", "threshold_shift_of_all_cells_V": {"mean": -0.08, "standard_error": 0.066, "cells": 127, "mean_from_the_stack_with_no_layer": 0.192}, "r2SCAN": {"vacuum_step_hafnia_less_silica_eV": -0.618, "slab_gap_eV": 3.389, "highest_filled_state_shares": {"O": 0.96, "Si": 0.0, "Hf": 0.04, "In": 0.0, "Sc": 0.0}, "lowest_empty_state_shares": {"O": 0.56, "Si": 0.02, "Hf": 0.09, "In": 0.28, "Sc": 0.05}, "threshold_shift_V": -0.553, "largest_force_left_eV_per_angstrom": 0.717, "dopants": {"In": {"effective_coordination_number": 4.91, "oxygen_bond_angstrom": 2.14, "share_of_its_oxygens_on_Si": 0.11, "share_of_its_oxygens_on_Hf": 0.89}, "Sc": {"effective_coordination_number": 4.41, "oxygen_bond_angstrom": 2.056, "share_of_its_oxygens_on_Si": 0.35, "share_of_its_oxygens_on_Hf": 0.71}}, "Si_O_Si_bridges": 42, "oxygens_on_one_Si": 12, "O_O_bonds": 0}, "structure_from_the_learned_potentials": {"cell_angstrom": [10.5, 10.5, 29.0], "elements": "O O O O O Si Si O O O O O O O Si O O Si O O O Si Si Si Si O O Si O O O Si O Si O O O O O O O Si O O O Si O Si O O Si Si O O Si O Si O O Si Si O O O Si O Si O O Si O Si Hf Hf Hf Hf Hf O O O O Hf O O Hf O Hf Hf Hf O O O O Hf O Hf O O O O O O O O O O O O O O O Hf Hf O Hf O Hf O O O Hf O Hf O O O O Hf O Hf O Hf Hf Hf O O O O O O O O O Hf O O O O In In O In O O O Sc Sc O Sc O In O O Sc", "tags": "11101111001111100001111010001011000001101101100001000001001011000110000121212121212221212211122211122221221121121221221211112211111121221221221111111111111111111111", "positions_angstrom": [[1.181, 0.142, 15.436], [2.325, 7.986, 10.884], [2.338, 4.627, 10.144], [6.349, 4.383, 5.945], [6.672, 8.948, 9.522], [10.298, 7.192, 13.959], [2.365, 7.907, 12.521], [6.385, 6.704, 12.276], [3.03, 7.819, 6.297], [0.044, 4.913, 8.675], [10.135, 0.305, 10.202], [0.005, 4.174, 13.246], [10.337, 0.344, 12.961], [4.833, 4.936, 11.001], [0.78, 9.993, 13.993], [4.617, 9.996, 6.466], [5.6, 1.878, 5.951], [1.66, 4.864, 8.732], [2.139, 3.711, 7.699], [1.182, 6.973, 13.126], [7.493, 9.434, 11.944], [7.914, 3.074, 10.945], [2.47, 9.045, 9.633], [7.954, 4.515, 6.209], [6.307, 5.597, 11.105], [3.749, 8.804, 8.646], [10.024, 2.492, 7.631], [2.183, 3.877, 6.078], [6.734, 2.938, 9.87], [4.959, 3.397, 8.024], [9.101, 6.777, 12.945], [1.16, 3.211, 12.723], [3.728, 3.622, 5.648], [8.817, 10.15, 6.345], [9.662, 0.844, 5.613], [1.021, 2.878, 5.483], [1.15, 9.013, 8.644], [8.507, 1.849, 11.846], [6.768, 6.423, 9.728], [2.187, 6.271, 8.136], [9.942, 6.284, 15.272], [3.542, 3.984, 10.958], [5.723, 0.973, 8.424], [9.544, 8.336, 10.019], [2.609, 0.009, 10.304], [6.803, 7.678, 8.496], [1.872, 5.429, 5.67], [10.202, 9.527, 9.128], [5.679, 7.827, 7.327], [0.968, 1.679, 17.597], [5.149, 3.364, 6.397], [10.038, 2.383, 6.003], [9.385, 9.998, 7.846], [8.171, 4.303, 7.824], [5.798, 0.552, 6.842], [4.119, 2.53, 10.344], [9.48, 3.697, 8.573], [8.848, 3.365, 5.463], [0.695, 2.289, 11.474], [4.233, 8.568, 7.132], [6.273, 9.71, 10.944], [9.224, 3.342, 10.077], [7.244, 10.468, 6.462], [8.555, 5.945, 5.692], [9.135, 7.288, 6.412], [3.701, 7.266, 13.104], [5.41, 2.346, 9.213], [8.223, 7.359, 7.771], [0.26, 7.228, 6.59], [1.817, 6.752, 6.625], [8.934, 8.699, 5.61], [10.022, 1.143, 11.574], [1.067, 1.381, 23.101], [3.02, 6.485, 18.082], [3.661, 3.131, 22.016], [10.398, 8.371, 19.41], [8.91, 6.631, 21.993], [3.825, 3.308, 19.906], [2.545, 4.88, 21.72], [9.433, 4.978, 17.841], [7.79, 4.882, 21.708], [5.31, 6.758, 14.059], [5.032, 3.135, 23.49], [7.474, 10.125, 23.526], [6.326, 1.379, 23.112], [9.107, 10.089, 19.847], [3.662, 6.633, 22.013], [5.298, 4.562, 19.444], [8.908, 10.131, 21.992], [2.218, 3.128, 23.537], [6.754, 0.259, 16.266], [1.336, 6.968, 19.296], [7.418, 4.465, 11.678], [6.327, 4.881, 23.11], [10.276, 3.13, 23.468], [1.071, 4.878, 23.103], [6.862, 5.049, 17.952], [8.819, 1.353, 17.932], [4.142, 10.45, 16.139], [5.071, 1.387, 21.531], [5.072, 8.381, 21.529], [7.475, 6.631, 23.524], [2.217, 6.631, 23.53], [4.484, 6.745, 16.398], [7.791, 8.38, 21.705], [10.319, 1.384, 21.511], [6.315, 2.724, 18.655], [9.03, 3.194, 19.773], [10.319, 8.385, 21.513], [4.164, 6.338, 19.664], [2.422, 3.189, 16.176], [6.328, 8.378, 23.108], [5.126, 8.65, 16.86], [7.475, 3.132, 23.526], [1.07, 8.382, 23.1], [6.914, 7.921, 17.36], [3.66, 10.134, 22.012], [5.031, 10.134, 23.484], [1.654, 4.992, 17.984], [2.216, 10.131, 23.534], [2.24, 10.427, 17.27], [5.605, 8.644, 14.81], [8.209, 3.334, 17.947], [4.84, 9.285, 11.638], [10.278, 6.632, 23.467], [5.031, 6.632, 23.489], [1.021, 3.127, 19.639], [5.388, 1.274, 17.595], [9.286, 6.65, 19.904], [3.994, 0.579, 11.595], [3.083, 8.552, 17.625], [0.151, 5.094, 19.415], [8.908, 3.132, 21.993], [2.513, 3.141, 18.267], [2.543, 1.383, 21.718], [10.319, 4.879, 21.515], [1.072, 10.075, 18.948], [2.546, 8.384, 21.72], [5.069, 4.886, 21.53], [3.45, 1.249, 18.205], [10.275, 10.137, 23.466], [7.79, 1.38, 21.715], [9.074, 3.332, 15.778], [10.327, 1.346, 19.328], [4.389, 1.312, 13.416], [5.745, 9.995, 18.455], [5.852, 0.788, 10.823], [4.683, 4.836, 14.328], [5.589, 4.707, 16.246], [0.488, 2.489, 15.698], [10.322, 8.746, 14.393], [7.884, 9.816, 17.954], [5.327, 2.555, 15.911], [1.617, 2.24, 13.931], [2.106, 9.455, 13.13], [8.336, 7.763, 11.41], [8.354, 6.598, 17.035], [7.188, 5.766, 15.203], [8.881, 4.842, 14.348], [9.441, 8.329, 17.653], [3.664, 2.973, 14.55], [2.769, 3.697, 12.364], [4.127, 4.556, 17.782], [5.566, 0.175, 14.719]]}, "structure_after_r2SCAN": {"cell_angstrom": [10.5, 10.5, 29.0], "elements": "O O O O O Si Si O O O O O O O Si O O Si O O O Si Si Si Si O O Si O O O Si O Si O O O O O O O Si O O O Si O Si O O Si Si O O Si O Si O O Si Si O O O Si O Si O O Si O Si Hf Hf Hf Hf Hf O O O O Hf O O Hf O Hf Hf Hf O O O O Hf O Hf O O O O O O O O O O O O O O O Hf Hf O Hf O Hf O O O Hf O Hf O O O O Hf O Hf O Hf Hf Hf O O O O O O O O O Hf O O O O In In O In O O O Sc Sc O Sc O In O O Sc", "tags": "11101111001111100001111010001011000001101101100001000001001011000110000121212121212221212211122211122221221121121221221211112211111121221221221111111111111111111111", "positions_angstrom": [[1.782, 0.156, 15.297], [2.395, 8.002, 10.846], [2.365, 4.667, 10.144], [6.349, 4.383, 5.945], [6.722, 8.923, 9.578], [10.566, 7.434, 14.02], [2.609, 7.999, 12.465], [6.609, 6.866, 11.998], [3.03, 7.819, 6.297], [0.044, 4.913, 8.675], [10.148, 0.339, 10.17], [0.285, 4.356, 13.03], [10.531, 0.376, 12.867], [4.915, 5.004, 10.974], [1.109, 10.169, 13.9], [4.617, 9.996, 6.466], [5.6, 1.878, 5.951], [1.66, 4.864, 8.732], [2.139, 3.711, 7.699], [1.447, 7.163, 13.216], [7.364, 9.715, 12.013], [7.962, 3.094, 10.936], [2.476, 9.076, 9.608], [7.954, 4.515, 6.209], [6.405, 5.655, 10.945], [3.749, 8.804, 8.646], [10.024, 2.492, 7.631], [2.183, 3.877, 6.078], [6.779, 2.91, 9.873], [4.959, 3.397, 8.024], [9.377, 7.051, 12.983], [1.328, 3.246, 12.618], [3.728, 3.622, 5.648], [8.817, 10.15, 6.345], [9.662, 0.844, 5.613], [1.021, 2.878, 5.483], [1.15, 9.013, 8.644], [8.611, 1.913, 11.883], [6.645, 6.338, 9.485], [2.187, 6.271, 8.136], [10.235, 6.475, 15.291], [3.628, 4.057, 10.902], [5.723, 0.973, 8.424], [9.51, 8.386, 10.051], [2.59, 0.068, 10.201], [6.803, 7.678, 8.496], [1.872, 5.429, 5.67], [10.202, 9.527, 9.128], [5.679, 7.827, 7.327], [1.759, 1.778, 17.366], [5.149, 3.364, 6.397], [10.038, 2.383, 6.003], [9.385, 9.998, 7.846], [8.171, 4.303, 7.824], [5.798, 0.552, 6.842], [4.113, 2.584, 10.312], [9.48, 3.697, 8.573], [8.848, 3.365, 5.463], [0.823, 2.336, 11.363], [4.233, 8.568, 7.132], [6.206, 9.8, 10.881], [9.276, 3.288, 10.061], [7.244, 10.468, 6.462], [8.555, 5.945, 5.692], [9.135, 7.288, 6.412], [3.95, 7.374, 13.032], [5.422, 2.32, 9.252], [8.223, 7.359, 7.771], [0.26, 7.228, 6.59], [1.817, 6.752, 6.625], [8.934, 8.699, 5.61], [10.133, 1.214, 11.522], [1.862, 1.497, 22.747], [3.836, 6.64, 17.759], [4.457, 3.248, 21.662], [11.307, 8.602, 19.102], [9.705, 6.747, 21.639], [4.612, 3.426, 19.556], [3.341, 4.996, 21.367], [10.33, 4.932, 17.596], [8.586, 4.998, 21.354], [5.618, 6.785, 13.909], [5.828, 3.252, 23.136], [8.27, 10.242, 23.172], [7.122, 1.496, 22.758], [9.919, 10.249, 19.498], [4.458, 6.749, 21.659], [6.074, 4.671, 19.101], [9.703, 10.247, 21.638], [3.014, 3.245, 23.183], [7.486, 0.292, 15.747], [2.158, 7.106, 19.015], [7.503, 4.544, 11.551], [7.122, 4.997, 22.756], [11.072, 3.247, 23.114], [1.867, 4.995, 22.749], [7.672, 5.198, 17.662], [9.652, 1.473, 17.48], [4.904, 10.53, 15.802], [5.867, 1.504, 21.177], [5.868, 8.498, 21.175], [8.271, 6.747, 23.17], [3.013, 6.748, 23.176], [5.193, 6.881, 16.067], [8.587, 8.497, 21.351], [11.114, 1.501, 21.157], [7.032, 2.835, 18.201], [9.763, 3.158, 19.477], [11.115, 8.501, 21.159], [4.976, 6.454, 19.327], [2.939, 3.332, 15.859], [7.124, 8.495, 22.754], [5.962, 8.774, 16.506], [8.27, 3.248, 23.172], [1.866, 8.498, 22.747], [7.761, 8.035, 17.004], [4.456, 10.25, 21.658], [5.826, 10.25, 23.13], [2.49, 5.148, 17.676], [3.012, 10.248, 23.18], [3.053, 10.524, 16.946], [6.234, 8.682, 14.463], [8.934, 3.44, 17.658], [4.78, 9.346, 11.532], [11.073, 6.748, 23.113], [5.826, 6.749, 23.135], [1.82, 3.29, 19.333], [6.145, 1.36, 17.111], [10.022, 6.801, 19.376], [3.88, 0.6, 11.599], [3.916, 8.694, 17.358], [1.048, 5.242, 19.11], [9.704, 3.248, 21.639], [3.281, 3.262, 17.939], [3.339, 1.5, 21.364], [11.115, 4.996, 21.161], [1.967, 10.219, 18.714], [3.342, 8.501, 21.366], [5.865, 5.002, 21.176], [4.256, 1.413, 17.808], [11.07, 10.253, 23.112], [8.586, 1.497, 21.361], [9.519, 3.486, 15.579], [11.087, 1.487, 19.031], [4.699, 1.295, 13.285], [6.622, 10.155, 18.049], [5.726, 0.854, 10.711], [4.967, 4.905, 14.113], [6.297, 4.693, 15.889], [0.941, 2.624, 15.649], [10.617, 8.986, 14.411], [8.721, 9.991, 17.486], [5.995, 2.642, 15.482], [1.675, 2.187, 13.784], [2.38, 9.629, 12.928], [8.403, 8.039, 11.602], [9.291, 6.777, 17.364], [7.442, 5.72, 14.53], [9.271, 5.019, 14.206], [10.335, 8.576, 17.373], [4.173, 3.017, 14.303], [2.946, 3.694, 12.336], [4.909, 4.681, 17.43], [6.298, 0.153, 14.18]]}, "run_times": ["melt and quench of 2 cells with the learned potential PET-MAD, 64 runs (164 atoms): 2,557 to 7,213 s each on 4 vCPUs (AMD EPYC, Intel Xeon).", "r²SCAN relaxation, 128 runs (164 atoms): 101 to 719 s each on 16 vCPUs (AMD EPYC, Intel Xeon).", "HSE06 single point, 4 runs (164 atoms): 594 to 761 s each on 16 vCPUs (AMD EPYC, Intel Xeon)."]}